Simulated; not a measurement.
{"what": "Modifying a surface, as before an etch: O replaced by 2 F, on a rearranged form of fluorinated wurtzite ZnO(10-10), with F", "coverage": "3 exchanges in the cell, which is 2.2 per nm², or 3/8 for each (1×1) cell of the unreconstructed face", "series": "The coverage changes, through 1, 2, 3, 4 and 6 in the cell.", "method": "Plane-wave PAW DFT in our DFT code, with a smooth cutoff centred on 570 eV, a Γ-centred 2×2 mesh, a dipole correction, and Gaussian smearing of 0.02 eV, extrapolated to zero. Slabs and gases were relaxed in r²SCAN+rVV10. RPBE, rev-vdW-DF2 and HSE06 are single points on the r²SCAN+rVV10 structures and lattice, and of those only rev-vdW-DF2 has dispersion. The cell keeps the untreated lattice, so a modified layer can be strained. Energies have no zero-point, thermal or spin–orbit terms, and none is a barrier. Each slab's energy had a search for lower electronic states, spin-polarised ones included (a lighter one in HSE06). Each gas is the lowest of a few shapes, in each functional's own lowest spin, which needn't be the measured ground state.", "starting_surface": "Zn₆₄F₃₂O₄₈, over 134.1 Å². The slab was cut from the bulk crystal, with 4 bilayers, of which the lowest 2 are held. Some of the top layer's O were each exchanged for two F, at places that were sought with the learned potential PET-MAD and ranked in r²SCAN+rVV10. That layer is an oxyfluoride, with about a quarter of the F below the surface. Its back has the same ending, which is held too. All that, and any count in its name, describes the surface as it was first made. A further search with nothing added, on learned potentials and then in DFT, found a rearranged form, which is the start here. Its energy against the first, in eV a cell, is -1.62 in r²SCAN+rVV10, -2.11 in RPBE and -1.62 in rev-vdW-DF2. Back bonds broken: 16 Zn–F and 8 Zn–O. New ones: 8 Zn–F and 12 Zn–O. Atoms other than H, N, O, S and halogens that lie over 1.2 Å from the first places that they best match: 4 Zn (up to 3.6 Å; 2 lifted, by up to 1.5). Its top, from which heights count, lies 0.9 Å above the first form's. A real surface needn't have this form.", "search": "Basin hopping with short anneals, on the learned potentials PET-MAD-XS and PET-MAD-S (1.6), which have no spin, tried 4,951 structures, with the added atoms on the surface, in its bonds and beneath it. From the lowest, 200 more were tried on another learned potential. The lowest from a search that began on the surface as it was first made was a start and a candidate too. The surface's own atoms could move, but none was added or lost beyond the exchange, which fixes only the net composition. A structure didn't count if a molecule had come off, if two like added atoms had bonded, if one lay among the held atoms, or if it stood over 6 Å above the starting top. DFT calculated 21 of them and relaxed 16, with PET-MAD-S choosing the optimiser's steps. The lowest in this cell needn't be the real surface's form, nor one that it can reach.", "known_errors": "This surface's values haven't been checked against measurements. On elemental metals, r²SCAN+rVV10 overbound 14 measured adatoms by a mean 12% of their bonds (0.41 eV), and RPBE erred by 5%. Against nine measured enthalpies of reactions among main-group gases, the bare electronic energies were off by a mean 2% (0.16 eV) in r²SCAN+rVV10, 8% in RPBE, 5% in rev-vdW-DF2 and 2% in HSE06. Against four of tungsten's fluorides, which also lack spin–orbit coupling, r²SCAN+rVV10 overbound by a mean 7% (0.9 eV). Removal energies haven't been checked against measurements, and aren't etch rates. They can jump by several eV between coverages, with how well the hole heals. Of about 1,600 whose remaining atoms another calculation also reached, a fifth were over 10% lower with the rest in its lowest known form. RPBE's removal energies can be far below the others'. In one test each on Si, TiN and HfO₂, relaxing the slabs in RPBE at its own volume raised them by 1, 5 and 19% (up to 0.65 eV), which closed under a fifth of that difference. A second search, twice as hard and from another seed, ended over 0.05 eV a cell above or below the first in 3 of 78 plain overlayers, and in 33 of 76 rebuilt layers. Those 33 differed by a median 3% of the mean reaction energy (0.04 eV), and four by over 10%. On the same structures and one k-point, VASP differed from our DFT code by a mean 0.7% in both 173 reaction energies (0.01 eV) and 100 removal energies (0.03 eV). Lower structures can still have been missed. A rebuilt layer's shift of levels depends on the structure that its search ended in, which all the methods share. In 76 such layers a second search moved it by a mean 22% (0.24 eV) in r²SCAN+rVV10, and by up to 2 eV, with a change of sign. It moved 78 plain overlayers' shifts by a mean 4%, and seven of those by 0.05 to 0.5 eV.", "lowest_structure_in_r²SCAN+rVV10": "Back bonds broken in the cell, besides those of the atoms that were exchanged: 11 (6 of them to the starting surface's bridging OH, NHₓ or F). Added atoms that lie beneath a neighbour: 6. Atoms other than H, N, O, S and halogens that lie over 1.2 Å from the starting places that they best match: 4 Zn (up to 3.7 Å). New bonds among the surface's own atoms: 13 Zn–F and 4 Zn–O. These changes count from the rearranged start. Of the back bonds of the surface as it was first made it breaks fewer (3), so some may only undo that rearrangement.", "reaction_energies_eV (negative is downhill)": [{"reaction": "O(surface) + 2 HF(g) → 2 F(surface) + H₂O(g)", "mean_from_the_starting_surface": {"r²SCAN+rVV10": -1.16, "RPBE": -0.08, "rev-vdW-DF2": -0.7, "HSE06": -0.53}, "methods_on_its_sign": "they agree", "mean_from_2_to_3_in_the_cell": {"r²SCAN+rVV10": -1.46, "RPBE": -0.51, "rev-vdW-DF2": -1.0, "HSE06": -1.03}}, {"reaction": "O(surface) + F₂(g) → 2 F(surface) + 1/2 O₂(g)", "mean_from_the_starting_surface": {"r²SCAN+rVV10": -4.3, "RPBE": -3.12, "rev-vdW-DF2": -3.7, "HSE06": -3.73}, "methods_on_its_sign": "they agree"}], "taking_off_an_atom": {"about": "The energy to take one atom of the surface into the gas, alone or with ligands from within 5 Å. PET-MAD-S ranked up to 12 unlike atoms that have enough within that reach, mostly with only their own and the nearest others, and DFT relaxed what the easiest of those left behind. That had no further search, so each value is an upper bound on its reaction's energy in this cell. A lone atom was taken from a modified site. Bonds and moves are net changes, since a like atom can drop into the hole. Only these products were tried.", "from_this_surface": [{"leaves_as": "ZnF₂(g)", "its_unpaired_electrons_in_r²SCAN+rVV10": 0, "energy_eV": {"r²SCAN+rVV10": 3.22, "RPBE": 1.78, "rev-vdW-DF2": 2.62, "HSE06": 2.55}, "methods_on_the_sign": "they agree", "bonds_cut": {"Zn–F": 4, "Zn–O": 1}, "net_bonds_gained_by_the_rest": {"Zn–F": 1}, "its_ligands": "It had 2 of its 2 ligands already.", "atoms_tried": 12, "largest_move_of_the_rest_Å": 0.44}]}, "the_modified_layer": {"about": "All in r²SCAN+rVV10, as means over each group. For the surface's own atoms, two numbers are the values before and after the modification. Bonds are judged by distance. A back bond joins two of the starting surface's atoms, other than H and terminal groups, and counts as broken once it's 25% longer or another atom has gone into it. ICOHP (more negative for a stronger covalent bond, and not a bond energy) and the bond order ICOBI come from our DFT code's own, still provisional projection, and compare only between bonds of the same elements. Bader's charges are left out where their basins are in doubt. Löwdin's depend on the projection, and show only trends. The starting surface already has atoms like the added ones, so which count as added, here and in the structure, goes only by matching their places, and differs from the net change. That also counts any contact that has only slipped across our limit for a bond, with hardly a move.", "added_atoms": [{"atoms": "5 F, bonded to 3 Zn, with at least one of those over 0.6 Å above it", "height_over_those_Å": 0.03, "Bader_charge_e": -0.78, "Löwdin_charge_e": -0.73, "F–Zn": {"length_Å": 2.071, "range_Å": [1.98, 2.24], "ICOHP_eV": -1.13, "ICOBI": 0.12}}, {"atoms": "1 F, bonded to 4 Zn, with at least one of those over 0.6 Å above it", "height_over_those_Å": 0.15, "Bader_charge_e": -0.79, "Löwdin_charge_e": -0.73, "F–Zn": {"length_Å": 2.191, "range_Å": [2.01, 2.38], "ICOHP_eV": -0.8, "ICOBI": 0.08}}], "net_change_in_the_count_of_F_atoms, by_their_bonds_to_atoms_other_than_H": {"F with 2": -7, "F with 3": 12, "F with 4": 1}, "lowest_and_highest_added_atom_over_the_starting_top_Å": [-4.07, -2.75], "mean_distance_to_the_nearest_like_added_atom_Å": {"F": 2.9}, "the_surface's_atoms": [{"atoms": "5 Zn, bonded to 1 F of the added atoms", "rise_Å": -0.11, "Bader_charge_e": [1.37, 1.41], "change_of_Löwdin_charge_e": 0.01, "back_bonds_an_atom": {"before": 4.0, "kept": 3.2, "broken": 0.4, "lost_in_the_exchange": 0.4, "new": {"F": 0.4}}, "kept_back_bonds": {"to": "F, O", "length_Å": [1.942, 1.982], "ICOHP_eV": [-1.88, -1.79], "ICOBI": [0.226, 0.221]}}, {"atoms": "7 Zn, bonded to 2 F of the added atoms", "rise_Å": 0.17, "Bader_charge_e": [1.34, 1.42], "change_of_Löwdin_charge_e": 0.03, "back_bonds_an_atom": {"before": 4.0, "kept": 2.7, "broken": 0.3, "lost_in_the_exchange": 1.0, "new": {"F": 0.3}}, "kept_back_bonds": {"to": "F, O", "length_Å": [1.947, 1.985], "ICOHP_eV": [-1.93, -1.79], "ICOBI": [0.233, 0.222]}}], "broken_back_bonds_in_the_cell": 11}, "levels_eV": {"about": "The edges are the highest filled and lowest empty levels on the mesh, from the vacuum over the top face. The whole slab's are often states of its untreated back, so the upper half's take only levels with a third or more of their weight above about the starting slab's middle, and can jump by 1 eV or more as a level crosses that share. They are a thin slab's, which may be surface states, and aren't the bulk's ionisation energy or electron affinity.", "edges": {"r²SCAN+rVV10": {"before": {"whole_slab": [-7.62, -5.79], "upper_half": [-7.69, -5.79]}, "after": {"whole_slab": [-7.67, -5.84], "upper_half": [-7.76, -5.84]}}, "HSE06": {"before": {"whole_slab": [-8.55, -5.43], "upper_half": [-8.67, -5.43]}, "after": {"whole_slab": [-8.57, -5.45], "upper_half": [-8.69, -5.45]}}}, "rise_of_the_vacuum_level_over_the_held_atoms'_potential": {"r²SCAN+rVV10": 0.06, "RPBE": 0.05, "rev-vdW-DF2": 0.07, "HSE06": 0.03}}, "other_structures": {"others_that_r²SCAN+rVV10_relaxed_to_within_0.01_to_0.2_eV_a_cell": 0, "some_with_other_sites_or_bonds (which needn't be the next lowest)": [{"r²SCAN+rVV10_energy_above_this_one_eV_a_cell": 0.4, "added_atoms": "3 F bonded to 3 Zn, with at least one of those over 0.6 Å above it; 2 F bonded to 2 Zn, with at least one of those over 0.6 Å above it; 1 F bonded to 3 Zn. Broken bonds of the surface's own: 0."}]}, "structure": {"about": "Relaxed in r²SCAN+rVV10, in Cartesian Å, and without its 72 deepest atoms.", "cell": [[12.903, 0.0, 0.0], [0.0, 10.392, 0.0], [0.0, 0.0, 32.0]], "added": ["F 5.07 0.80 13.00", "F 1.65 4.42 12.79", "F 8.13 8.61 12.61", "F 7.32 2.76 11.95", "F 2.60 1.58 11.91", "F 4.72 2.96 11.68"], "others": ["F 0.11 7.79 14.82", "F 0.03 2.57 14.74", "F 6.48 2.79 14.63", "F 6.54 7.31 14.62", "F 9.84 2.55 14.52", "F 9.93 7.20 14.48", "F 3.14 7.29 14.47", "F 3.11 2.53 14.35", "Zn 8.20 6.88 13.74", "Zn 8.17 2.87 13.74", "Zn 4.88 6.90 13.73", "Zn 4.84 2.92 13.69", "Zn 11.49 7.93 13.60", "Zn 1.53 7.64 13.52", "Zn 11.45 2.38 13.50", "Zn 1.44 2.45 13.42", "O 4.86 4.99 13.27", "O 8.17 4.96 13.22", "F 8.01 0.64 13.19", "O 11.25 9.74 13.06", "F 1.73 9.59 12.91", "F 11.36 4.41 12.89", "F 4.84 8.74 12.75", "Zn 6.54 9.91 12.47", "Zn 9.59 10.20 12.32", "O 0.05 7.17 12.26", "Zn 3.51 10.21 12.21", "O 12.86 1.91 12.21", "Zn 6.50 4.82 12.19", "Zn 12.78 10.36 12.17", "Zn 0.01 5.30 12.06", "Zn 9.64 4.96 12.06", "Zn 3.45 4.94 12.02", "F 10.00 1.95 11.97", "F 6.37 6.85 11.94", "F 2.93 6.92 11.91", "F 10.10 6.89 11.88", "O 6.46 9.75 10.48", "Zn 0.00 7.78 10.39", "Zn 0.01 2.53 10.36", "O 9.66 9.80 10.33", "O 0.02 9.74 10.32", "O 3.28 9.73 10.31", "O 12.87 4.52 10.31", "Zn 6.47 7.80 10.24", "O 6.44 4.60 10.23", "Zn 3.25 2.55 10.20", "O 9.69 4.50 10.20", "Zn 6.39 2.62 10.20", "Zn 9.72 7.86 10.20", "O 3.19 4.55 10.17", "Zn 3.19 7.80 10.14", "Zn 9.66 2.53 10.12", "Zn 8.01 10.36 9.41", "Zn 1.62 10.39 9.40", "Zn 4.92 10.32 9.38", "Zn 11.32 10.36 9.38", "Zn 8.04 5.21 9.36", "Zn 1.54 5.19 9.35", "O 8.09 7.18 9.34", "Zn 11.32 5.20 9.34", "Zn 4.85 5.21 9.33", "O 4.85 7.18 9.33", "O 11.34 7.17 9.33", "O 1.56 7.16 9.32", "O 1.60 1.96 9.32", "O 11.33 1.93 9.31", "O 8.02 1.92 9.31", "O 4.85 1.88 9.27"]}, "run_times": ["r²SCAN+rVV10 relaxation of the starting surface in our DFT code, with other functionals' single points, 2 runs (144 atoms): 1,115 to 1,361 s each on 16 vCPUs (AMD EPYC, Intel Xeon).", "r²SCAN+rVV10 relaxations of a gas in our DFT code, with other functionals' single points, 5 runs (2 to 3 atoms): 143 to 1,851 s each on 8 vCPUs (AMD EPYC, Intel Xeon).", "relaxations with the treatment undone, on the learned potential PET-MAD-S (1.6): 144 s on 16 vCPUs (Intel Xeon 6975P-C).", "HSE06 single points in our DFT code, from r²SCAN+rVV10's states, 2 runs (144 to 147 atoms): 53 to 94 s each on one H100.", "basin hopping on the learned potentials PET-MAD-XS and PET-MAD-S (1.6), 2 runs (147 atoms): 2,579 to 3,160 s each on 16 vCPUs (AMD EPYC, Intel Xeon).", "random changes to structures, with no calculation: 10 s on 4 vCPUs (AMD EPYC).", "relaxations with a learned potential, and not DFT (147 atoms): 24 s on one shared H100.", "r²SCAN+rVV10 relaxations of a coverage's candidates in our DFT code, with other functionals' single points (147 atoms): 3,617 s on 16 vCPUs (AMD EPYC).", "r²SCAN+rVV10 relaxations of the surfaces that products leave behind, in our DFT code, with other functionals' single points (144 atoms): 1,640 s on 16 vCPUs (Intel Xeon Platinum 8488C)."]}